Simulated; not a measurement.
{"formula": "Ca5MnO6", "space_group": "C2/m", "property": "phonon spectrum", "method": {"name": "harmonic phonons by finite displacements in r²SCAN+U", "program": "The DFT code for the forces and phonopy 4.13 for the interpolation, with our own scripts for the force constants and sums", "known_error": "In our tests of r²SCAN on magnetic insulators, mostly with a U, the highest optical frequency at Γ, without any longitudinal shift, was typically 1% from the measured one and at worst 35% (17 crystals), and the entropy, which lacks the spins' part, up to 22% too low (4)."}, "notes": ["The force constants are from frozen waves at 8 distinct wavevectors, on a superlattice that is at least 6 Å across.", "Its magnetic state has less symmetry than its space group, as has any distortion that comes with it, which can split modes, and where it makes two kinds of one named point, the softer is listed.", "The LO–TO splitting is from Born charges and ε∞ found by perturbation theory with PBEsol+U, on the crystal as relaxed in PBEsol+U, with a U of 3.9 eV on Mn, so the longitudinal modes and the highest frequency are less sure than the rest.", "The optical frequencies at Γ are without the shift of the longitudinal modes.", "On a superlattice under 10 Å across the displacements may be off by 5% or more, since it has few of the long waves on which they rest.", "The sums over the modes are given whether or not the crystal survives to each temperature, and leave out anharmonicity, thermal expansion and the spins' part.", "An instability between the calculated wavevectors could be missed, as could a weak one to a uniform strain.", "The Debye temperature is that of a Debye spectrum with the same mean frequency, and can lie far from the usual one, which rests on the sound waves.", "The dispersion's lines are in the reciprocal axes of the conventional cell, and run from Γ up to the wave that doubles the primitive cell. A point with * is interpolated, which is least sure for the lowest branches, and can make a real mode imaginary. At ζ = 0 the longitudinal modes have their shift for that direction. On a superlattice under 10 Å across, a low mode with * can be off by half or more, as one was in our test of HfVGe. The moments make some equivalent directions unlike. Each line is only one of those, and its indices don't say which.", "Wavevectors q are in the reciprocal axes of the conventional cell.", "The remaining notes are on the crystal's structure and ground state.", "In our tests on oxides of divalent Mn or Ni, the gap in r²SCAN with a U was mostly too narrow, by up to 1.8 eV.", "r²SCAN+U can choose the wrong magnetic order, or give one to a crystal that really has none."], "values": {"has_imaginary_modes": false, "highest_frequency_cm-1": 566, "optical_frequencies_at_gamma_cm-1": [98, 117, 153, 156, 160, 184, 196, 197, 205, 229, 234, 249, 250, 252, 265, 291, 299, 300, 307, 310, 312, 321, 339, 349, 351, 357, 358, 378, 416, 416, 479, 519, 530], "highest_longitudinal_frequency_at_gamma_cm-1": 557, "frequencies_at_zone_boundary_cm-1": {"q = (1, 0, 0)": [77, 84, 84, 87, 129, 141, 156, 159, 190, 191, 191, 195, 201, 211, 244, 247, 252, 254, 296, 307, 308, 315, 321, 329, 347, 349, 352, 353, 360, 373, 403, 455, 463, 494, 548, 566], "q = (1, 0, 1/2)": [89, 107, 121, 125, 153, 157, 162, 165, 174, 188, 201, 228, 232, 243, 247, 250, 255, 257, 268, 288, 298, 312, 314, 315, 323, 338, 347, 350, 353, 369, 441, 455, 472, 478, 536, 549], "q = (0, 0, 1/2)": [92, 121, 127, 129, 137, 144, 165, 182, 188, 196, 196, 213, 215, 231, 244, 250, 255, 276, 284, 285, 303, 303, 314, 315, 321, 339, 347, 353, 357, 361, 437, 441, 497, 511, 514, 525], "q = (1/2, 1/2, 1/2)": [121, 131, 137, 185, 189, 192, 197, 200, 204, 213, 229, 234, 244, 255, 259, 272, 291, 307, 320, 320, 321, 325, 337, 338, 348, 349, 358, 359, 368, 376, 399, 414, 414, 459, 468, 497], "q = (1/2, 1/2, 0)": [125, 136, 152, 185, 196, 208, 212, 226, 228, 231, 239, 255, 259, 265, 269, 284, 295, 300, 307, 315, 322, 322, 330, 338, 343, 347, 354, 365, 366, 372, 395, 398, 440, 441, 470, 482]}, "dispersion_cm-1": {"(ζ, 0, 0)": {"ζ = 0": [0, 0, 0, 98, 119, 153, 156, 165, 184, 196, 197, 207, 229, 235, 249, 250, 252, 282, 298, 299, 307, 310, 310, 321, 339, 349, 351, 352, 357, 377, 410, 416, 479, 516, 530, 557], "ζ = 1/2*": [45, 46, 80, 96, 111, 141, 151, 172, 189, 194, 197, 199, 217, 235, 243, 248, 251, 254, 292, 307, 307, 313, 321, 328, 348, 349, 351, 351, 358, 370, 404, 436, 474, 502, 542, 561], "ζ = 1": [77, 84, 84, 87, 129, 141, 156, 159, 190, 191, 191, 195, 201, 211, 244, 247, 252, 254, 296, 307, 308, 315, 321, 329, 347, 349, 352, 353, 360, 373, 403, 455, 463, 494, 548, 566]}, "(0, ζ, 0)": {"ζ = 0": [0, 0, 0, 109, 117, 153, 156, 160, 184, 196, 197, 205, 229, 234, 249, 250, 265, 282, 291, 299, 300, 310, 312, 321, 338, 339, 351, 357, 358, 378, 416, 416, 479, 519, 530, 554], "ζ = 1/2*": [125, 136, 152, 191, 191, 206, 217, 218, 232, 233, 240, 253, 260, 267, 269, 285, 287, 304, 308, 317, 319, 323, 326, 341, 344, 347, 354, 365, 366, 372, 385, 418, 420, 455, 465, 483], "ζ = 1": [77, 84, 84, 87, 129, 141, 156, 159, 190, 191, 191, 195, 201, 211, 244, 247, 252, 254, 296, 307, 308, 315, 321, 329, 347, 349, 352, 353, 360, 373, 403, 455, 463, 494, 548, 566]}, "(0, 0, ζ)": {"ζ = 0": [0, 0, 0, 98, 128, 153, 156, 160, 184, 196, 197, 205, 229, 249, 250, 252, 253, 266, 294, 299, 307, 310, 311, 321, 339, 349, 351, 354, 357, 377, 411, 416, 479, 518, 530, 555], "ζ = 1/4*": [67, 69, 99, 108, 144, 156, 165, 173, 176, 186, 186, 199, 232, 242, 249, 254, 261, 271, 275, 294, 309, 310, 319, 319, 331, 345, 348, 352, 354, 372, 393, 465, 484, 501, 521, 547], "ζ = 1/2": [92, 121, 127, 129, 137, 144, 165, 182, 188, 196, 196, 213, 215, 231, 244, 250, 255, 276, 284, 285, 303, 303, 314, 315, 321, 339, 347, 353, 357, 361, 437, 441, 497, 511, 514, 525]}}, "density_of_states": {"bin_width_cm-1": 40, "percent_of_modes": [0, 1, 4, 8, 11, 10, 13, 14, 17, 7, 5, 5, 4, 2, 0]}, "mean_frequency_cm-1": 290, "mean_frequency_by_element_cm-1": {"Ca": 247, "Mn": 151, "O": 349}, "debye_temperature_of_the_mean_frequency_K": 556, "widest_gap_cm-1": 0, "zero_point_energy_meV_per_atom": 53.9, "vibrational_free_energy_meV_per_atom": {"50 K": 54, "100 K": 53, "200 K": 44, "298 K": 27, "600 K": -65, "1000 K": -244}, "vibrational_entropy_J_per_K_mol_atoms": {"50 K": 0.6, "100 K": 3.9, "200 K": 12.9, "298 K": 20.7, "600 K": 36.5, "1000 K": 48.9}, "isochoric_heat_capacity_J_per_K_mol_atoms": {"50 K": 2.0, "100 K": 8.4, "200 K": 17.4, "298 K": 21.0, "600 K": 23.8, "1000 K": 24.5}, "isochoric_specific_heat_at_298_K_J_per_g_K": 0.716, "mean_on_site_force_constant_N_per_m": {"Ca": 159, "Mn": 88, "O": 123}, "rms_displacement_along_one_axis_at_298_K_Å": {"Ca": 0.069, "Mn": 0.091, "O": 0.078}, "rms_displacement_along_one_axis_at_0_K_Å": {"Ca": 0.044, "Mn": 0.048, "O": 0.058}, "rms_displacement_by_axis_at_298_K_Å": {"Ca": {"a": 0.07, "b": 0.068, "c": 0.07}, "Mn": {"a": 0.084, "b": 0.097, "c": 0.091}, "O": {"a": 0.077, "b": 0.078, "c": 0.078}}}, "structure": {"cell": {"a": 17.358, "b": 3.354, "c": 5.802, "beta": 109.39}, "sites": [["Ca", "2a", 0, 0, 0], ["Ca", "4i", 0.1647, 0, 0.8299], ["Ca", "4i", 0.335, 0, 0.6657], ["Mn", "2d", 0, 0.5, 0.5], ["O", "4i", 0.0793, 0, 0.4197], ["O", "4i", 0.2491, 0, 0.2521], ["O", "4i", 0.418, 0, 0.0893]], "relaxed_in": "r²SCAN+U (U = 1.7 eV on Mn)", "starting_structure": "a calculated one from the Materials Project"}, "ground_state": {"method": "r²SCAN+U", "program": "dft", "energy_above_hull_meV_per_atom": 16, "magnetic_order": "antiferromagnetic"}, "notes_on_the_results": {"notes": ["The zone's boundary is listed only where a wave doubles the cell. The softest mode there has 74% of its kinetic energy on Mn and 19% on Ca, and moves the atoms mostly along b. Mn moves furthest.", "The spectrum has no gap wider than 6 cm⁻¹.", "The forces are those of its calculated antiferromagnetic order at 0 K."]}, "run_times": {"this_property": ["r²SCAN+U single point, 178 runs (spin-polarised): from 10 s (24 atoms, 64 k-points) to 62 s (48 atoms, 32 k-points) on 16 vCPUs, summing to 85 min.", "PBEsol+U single point (24 atoms, 36 k-points, spin-polarised): 15 s on 4 vCPUs (AMD EPYC 9R45).", "PBEsol+U single point (24 atoms, 144 k-points, spin-polarised): 3 s on one H100 GPU.", "PBEsol+U relaxation (24 atoms, 36 k-points, spin-polarised, 5 steps): 18 s on 16 vCPUs (AMD EPYC).", "PBEsol+U single point with band energies, 2 runs (24 atoms, 144 k-points, spin-polarised): 34 s (bands at 60 k-points) and 37 s (bands at 145 k-points) on 16 vCPUs (AMD EPYC).", "PBEsol+U DFPT permittivity and Born charges with their ground state (24 atoms, 36 k-points, further k-points of its own for the field's response, spin-polarised): 6 s on one H100 GPU.", "phonopy, phonon spectrum and thermal properties from given force constants (12 atoms): 5 s on 4 vCPUs (AMD EPYC).", "phonopy, phonon density of states from given force constants (12 atoms): 3 s on 4 vCPUs (AMD EPYC).", "phonopy, phonon dispersion from given force constants (12 atoms): 2 s on 4 vCPUs (AMD EPYC).", "Together these used 23 vCPU-hours and 9 s of an H100."]}}